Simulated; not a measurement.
{"formula": "SrFeIrO6", "space_group": "P312", "property": "piezoelectric response", "method": {"name": "r²SCAN+U (U = 2.5 eV on Fe), from the Berry phases and stresses of strained cells, the Born charges and the vibrations at Γ, at 0 K, with those charges from Berry phases, and with the electronic permittivity in PBEsol+U (U = 3.5 eV on Fe and 2.5 eV on Ir), in its magnetic order and averaged over that order's domains", "program": "dft", "known_error": "In our tests of r²SCAN on three crystals like wurtzite, d₃₃ was 2 to 20% from the measured one, and a soft crystal's coefficients, or those whose electrons' and atoms' parts largely cancel, can be much further off; none of those tests was on a magnet."}, "notes": ["The coefficients are the independent ones of one structural domain, in Voigt's notation, with x along a and y in the plane of a and b. e is for a held strain, and d for a free crystal. Both change sign in the inverted crystal.", "The values leave out spin–orbit coupling.", "The remaining notes are on the crystal's structure and ground state.", "With spin–orbit coupling a gap in r²SCAN+U is usually too narrow, so it needn't be nearer the real one than the gap without.", "The magnetic orders were compared without spin–orbit coupling, which is strong on Ir, and can change which is lowest.", "r²SCAN+U can choose the wrong magnetic order, or give one to a crystal that really has none."], "caution": "The crystal's structure or ground state is in some doubt; see the notes after the results.", "values": {"largest_longitudinal_e_C_per_m2": 0.22, "largest_longitudinal_d_pC_per_N": 5.9, "largest_shear_d_pC_per_N": 19.1, "size_of_hydrostatic_d_pC_per_N": 0.0, "largest_longitudinal_g_mV_m_per_N": 19.2, "largest_thickness_coupling_k2_percent": 0.1, "largest_shear_thickness_coupling_k2_percent": 1.9, "largest_clamped_film_e31f_C_per_m2": 0.6, "largest_harvesting_figure_GPa": 1.3, "e_C_per_m2": {"e14": -0.35, "e22": -0.22}, "d_pC_per_N": {"d14": -17.3, "d22": -5.9}, "elastic_constants_GPa": {"C11": 191, "C12": 92.4, "C13": 62.3, "C33": 111, "C44": 35.2, "C15": -21.3}}, "structure": {"cell": {"a": 5.121, "c": 5.391}, "sites": [["Sr", "1a", 0, 0, 0], ["Fe", "1d", "1/3", "2/3", 0.5], ["Ir", "1f", "2/3", "1/3", 0.5], ["O", "6l", 0.3757, 0.0045, 0.6978]], "relaxed_in": "r²SCAN+U (U = 2.5 eV on Fe)", "starting_structure": "a calculated one from the Alexandria database"}, "ground_state": {"method": "r²SCAN+U", "program": "dft", "energy_above_hull_meV_per_atom": 46, "magnetic_order": "antiferromagnetic", "kind_of_order_is_decided_in_this_method": false}, "notes_on_the_results": {"notes": ["Perturbation theory here doesn't take r²SCAN with spin, so the electronic permittivity, on which k² and g rest in part, is PBEsol+U's. HSE06 gave no electronic permittivity. The electrons settled in another magnetic state. So PBEsol stood in for HSE06, with a U of 3.5 eV on Fe and 2.5 eV on Ir. In our tests PBEsol+U's value was 8 to 34% above HSE06's in seven magnets, and 81% in one with a narrow gap, so it doesn't compare well with another crystal's in HSE06.", "The longitudinal e is largest in size along the lattice's [1 −1 0], at −0.22 C/m². Of that, +0.08 comes from the electrons with the atoms held, and −0.30 from the atoms' shifts, to which the vibration at 431 cm⁻¹ (88% O, by kinetic energy) gives −0.50.", "A plate's most nearly longitudinal thickness vibration has a coupling k² of up to 0.1%, with the plate's normal along the lattice's [1 −1 0]. Along it, the static permittivity with the cell held is 33.8, and the stiffness against stretching is 191 GPa. A shear thickness vibration's k² is up to 1.9%, with the normal along (x, y, z) = (−0.69, 0.00, 0.72). Its motion is along (x, y, z) = (0.00, 1.00, 0.00), with an e of 0.28 C/m² in size and a stiffness at zero field of 20.6 GPa. The static permittivity along that normal is 21.8.", "In a film that its substrate holds in the plane, the transverse coefficient e₃₁,f, which is the charge on its faces for a stretch in the plane, is up to 0.60 C/m² in size, with the film's normal along (x, y, z) = (0.08, 0.96, 0.26). With that normal, e₃₁,f is +0.60 C/m² for a stretch along (x, y, z) = (0.79, −0.22, 0.57), against −0.16 for one across that. Of the +0.60, −0.02 comes from the electrons with the atoms held, and +0.62 from the atoms' shifts, to which the vibration at 431 cm⁻¹ (88% O, by kinetic energy) gives +1.12. The harvesting figure e₃₁,f²/ε is up to 1.3 GPa, with the normal along (x, y, z) = (0.10, 0.87, 0.49), where e₃₁,f is 0.58 C/m² in size and the film's relative permittivity is 28.5.", "In size, the largest longitudinal d is 5.9 pC/N, along the lattice's [1 −1 0]. The largest voltage coefficient g of a plate with electrodes on its faces, which is d over the free crystal's permittivity, both along its normal, is 19.2 mV m/N, along the lattice's [1 −1 0]. The largest shear coefficient of any cut is 19.1 pC/N in size, with the field along (x, y, z) = (0.96, 0.00, 0.30), and the shear in the plane normal to the field. The crystal isn't polar, so an equal pressure on all sides gives no polarisation.", "For comparison, the crystal was relaxed again and calculated wholly in PBEsol, with a U of 3.5 eV on Fe and 2.5 eV on Ir. Its volume there is 1.2% smaller, and its space group is C2. Its gap on the k-mesh is then 0.37 eV. That gives a largest longitudinal e of 0.54 C/m² and d of 12.1 pC/N. That relaxation, and any run in PBEsol with phonons or Berry phases, count in this record's times, but not in its values.", "The remaining notes are on the crystal's structure and ground state.", "The magnetic order is undecided, since the states that were compared may fill their orbitals differently.", "In its magnetic order, a distortion strains the crystal by up to 2.0% and shifts atoms by up to 0.09 Å, which is averaged out in the structure that is given.", "The crystal has moments on Ir, which has no U, and in our tests on such compounds the gap in r²SCAN+U was typically a third of HSE06's."]}, "run_times": {"this_property": ["r²SCAN+U finite-difference Γ-point phonons with their ground state (18 atoms, 150 k-points, spin-polarised): 9.2 min on 16 vCPUs (AMD EPYC).", "r²SCAN+U single point with Berry-phase polarisation, 37 runs (18 atoms, spin-polarised): from 16 s to 56 s (both of those: 175 k-points) on 16 vCPUs, summing to 25 min.", "HSE06 single point (18 atoms, 36 k-points, spin-polarised): 20 min on 16 vCPUs (AMD EPYC).", "HSE06 DFPT permittivity and Born charges with their ground state (18 atoms, 36 k-points, further k-points of its own for the field's response, spin-polarised): 6.4 min on 32 vCPUs (AMD EPYC).", "PBEsol+U single point, 18 runs (18 atoms, spin-polarised): from 9 s (24 k-points, light settings) to 21 s (36 k-points) on 4 vCPUs (AMD EPYC), summing to 4.4 min.", "PBEsol+U single point, 3 runs (18 atoms, spin-polarised): from 14 s (150 k-points) to 24 s (192 k-points) on 16 vCPUs (AMD EPYC), summing to 52 s.", "PBEsol+U search for the lowest filling of the orbitals, 3 runs (18 atoms, 12 k-points, spin-polarised, light settings): 7 to 27 s each on 4 vCPUs (AMD EPYC), summing to 46 s.", "PBEsol+U single point with band energies, 6 runs (18 atoms, 150 k-points, spin-polarised): from 16 s (bands at 30 k-points) to 41 s (bands at 162 k-points) on 16 vCPUs (AMD EPYC), summing to 2.6 min.", "PBEsol+U DFPT permittivity and Born charges with their ground state (18 atoms, 150 k-points, further k-points of its own for the field's response, spin-polarised): 91 s on 16 vCPUs (AMD EPYC).", "PBEsol+U relaxation (18 atoms, 90 k-points, spin-polarised, 9 steps): 26 s on 16 vCPUs (AMD EPYC).", "PBEsol+U DFPT Γ-point phonons, permittivity and Born charges with their ground state (18 atoms, 150 k-points, further k-points of its own for the field's response, spin-polarised): 4.0 min on 16 vCPUs (AMD EPYC).", "PBEsol+U single point with Berry-phase polarisation, 9 runs (18 atoms, 441 k-points, spin-polarised): 27 to 54 s each on 16 vCPUs (AMD EPYC), summing to 5.9 min.", "Together these used 22 vCPU-hours."]}}